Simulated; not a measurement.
{"formula": "LiGaOS", "space_group": "Pmc2_1", "property": "Bader charges", "method": {"name": "r²SCAN, with Bader's analysis of the density", "program": "our DFT code", "known_error": "In our tests on over 100 crystals, our DFT code's and VASP's mean charges of an element differed by 0.01 e in the median, and by about 0.3 e at most, in perchlorates, where our DFT code's match a calculation with all the electrons."}, "notes": ["A Bader charge is not an oxidation state: in a salt it's usually smaller, and in an alloy it also counts how the atoms share the space.", "Our own script averages the atoms' charges, and gives any maximum of the density on a bond between two like atoms of a non-metal or metalloid to those atoms.", "The remaining notes are on the crystal's structure and ground state.", "The gap in r²SCAN is typically 20 to 30% too narrow, by our tests."], "structure": {"cell": {"a": 3.562, "b": 6.445, "c": 5.403}, "sites": [["Li", "2a", 0, 0.22, 0], ["Ga", "2b", 0.5, 0.3704, 0.4149], ["O", "2b", 0.5, 0.372, 0.069], ["S", "2a", 0, 0.1844, 0.5408]], "relaxed_in": "r²SCAN", "starting_structure": "a calculated one from the Open Quantum Materials Database"}, "values": {"mean_charges_e": {"Li": 0.9, "Ga": 1.62, "O": -1.39, "S": -1.13}, "mean_basin_volumes_Å3": {"Li": 3.6, "Ga": 10.3, "O": 17.0, "S": 31.1}}, "ground_state": {"method": "r²SCAN", "program": "our DFT code", "energy_above_hull_meV_per_atom": 39, "magnetic_order": "none"}, "run_times": {"this_property": ["Our DFT code, r²SCAN single point with Bader charges (8 atoms, 320 k-points): 22 s on 4 vCPUs (Intel Xeon)."]}}